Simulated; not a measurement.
{"formula": "CeRuAsH", "space_group": "P4/nmm", "property": "magnetic ground state among collinear orders", "method": {"name": "r²SCAN", "program": "dft", "known_error": "On compounds of Ce, Yb and the actinides in our tests, it told rightly whether a magnet has a net moment or is an antiferromagnet in 29 of 41, and gave moments to 30 of 43 that have no magnetic order. Its competing phases and elements may have used any of our builds. Put on one zero, their energies agreed within 0.13 meV per atom in nine of ten, but about one magnetic run in fifty ended in another state."}, "notes": ["The moments are spins alone, and a site's is that within a sphere whose radius is about 0.4 of its atom's shortest bond.", "r²SCAN leaves the 4f electron of trivalent Ce at the Fermi level, which can make an insulator a metal. A partly filled 4f shell has several states in r²SCAN, and a calculation can end in one that is up to 0.1 eV per atom above the lowest.", "r²SCAN can give a metal moments that are too large, or that the real one lacks, and can choose the wrong order.", "The moment on Ce is the spin alone, without the orbital moment, which opposes the spin and is usually larger."], "caution": "Some of these results are doubtful; see the notes after them.", "values": {"magnetic_order": "antiferromagnetic", "kind_of_order_is_decided_in_this_method": true, "net_moment_μB_per_formula_unit": 0.0, "site_moments_μB": {"Ce": [0.88, -0.88], "Ru": [0.03, -0.03]}, "list_of_orders_from_another_structure_or_filling": [{"order": "spins opposed in half of the Ce–Ce pairs at 3.89 Å, half at 4.15 Å, half at 5.70 Å and none at 7.44 Å", "energy_meV_per_magnetic_atom": -52}, {"order": "the ground state's order (spins opposed in half of the Ce–Ce pairs at 3.89 Å, half at 4.15 Å, half at 5.70 Å and all at 7.44 Å)", "energy_meV_per_magnetic_atom": -51}, {"order": "spins opposed in all of the Ce–Ce pairs at 3.89 Å, none at 4.15 Å, all at 5.70 Å and none at 7.44 Å", "energy_meV_per_magnetic_atom": -34}, {"order": "spins opposed in none of the Ce–Ce pairs at 3.89 Å, none at 4.15 Å, all at 5.70 Å and all at 7.44 Å", "energy_meV_per_magnetic_atom": -28}, {"order": "parallel spins", "energy_meV_per_magnetic_atom": 0}]}, "structure": {"origin_choice": 2, "cell": {"a": 4.154, "c": 7.581}, "sites": [["Ce", "2c", 0.25, 0.25, 0.3278], ["Ru", "2a", 0.75, 0.25, 0], ["As", "2c", 0.25, 0.25, 0.8284], ["H", "2b", 0.75, 0.25, 0.5]], "relaxed_in": "r²SCAN", "starting_structure": "a calculated one from the Alexandria database"}, "ground_state": {"method": "r²SCAN", "program": "dft", "energy_above_hull_meV_per_atom": 22}, "notes_on_the_results": {"notes": ["By their coarse meshes of k-points, the list's energies can be several meV off.", "Spins are opposed in half of the Ce–Ce pairs at 3.93 Å and in half at 4.15 Å. The spins form alternating (101) layers, 3.6 Å apart.", "This is the lowest state found from nine collinear starts. The list's distances and energies, per Ce, are from rougher runs with fewer k-points, on the structure to which parallel spins first relaxed. With the two compared states relaxed and with the full k-points, this state lies 5.4 meV per Ce below parallel spins. The order that is lowest in the list has no final run to set against this one, so the pattern of the opposed spins is in doubt. The list leaves out further states, from −25 up.", "Parallel spins gain 58 meV per Ce by a distortion that changes the crystal's symmetry, to which an opposed order led, and the comparison allows for that. Much of that gain may come from another filling of the f orbitals, and not from the atoms' moves.", "The list is from before parallel spins gained 58 meV per Ce, so its differences hold much of that gain, and aren't couplings of the spins."]}}